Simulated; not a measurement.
{"formula": "YMgAu4Ga2", "space_group": "R-3m", "property": "relaxed structure and formation energy", "method": {"name": "r²SCAN", "program": "dft", "known_error": "On alloys and other crystals with few anions or none in our tests, it missed measured formation enthalpies by 0.05 eV per atom and volumes by 1.5% on average. Its competing phases and elements may have used any of our builds. Put on one zero, their energies agreed within 0.13 meV per atom in nine of ten, but about one magnetic run in fifty ended in another state."}, "notes": ["A learned potential took the relaxation's first steps, and DFT finished it. No distortion of lower symmetry was looked for, except any that an order of spins or orbitals brings, so the crystal may be unstable against one.", "The values with spin–orbit coupling rest on a further run, with no atom moved. All the others leave it out.", "The hull is built from a list of measured and predicted phases of these elements, in the same method. Most of those were relaxed by a learned potential and then loosely by DFT, which in a few left the potential's cell as it was.", "In our tests the cohesive energies of 22 transition metals missed by 0.4 eV per atom on average, and a compound carries its elements' errors in proportion.", "The states at the Fermi level are averaged over about 0.1 eV.", "A label such as Au1 counts that element's sites, in the structure's order.", "The formation energy is relative to hcp Y (ferromagnetic in r²SCAN, unlike the real metal; the moments lower that metal by about 40 meV per Y atom), hcp Mg, fcc Au and α-Ga.", "Our list of phases has no other structure of this formula, so none was compared."], "structure": {"cell": {"a": 4.493, "c": 25.615}, "sites": [["Y", "3a", 0, 0, 0], ["Mg", "3b", 0, 0, 0.5], ["Au", "6c", 0, 0, 0.1323], ["Au", "6c", 0, 0, 0.3931], ["Ga", "6c", 0, 0, 0.247]], "relaxed_in": "r²SCAN", "before_relaxation": {"source": "a calculated one from the Alexandria database", "space_group": "R-3m", "cell": {"a": 4.578, "c": 25.409}, "sites": [["Y", "3a", 0, 0, 0], ["Mg", "3b", 0, 0, 0.5], ["Au", "6c", 0, 0, 0.1314], ["Au", "6c", 0, 0, 0.3911], ["Ga", "6c", 0, 0, 0.2478]]}}, "values": {"formation_energy_eV_per_atom": -0.546, "energy_above_hull_meV_per_atom": 55, "cohesive_energy_eV_per_atom": 3.7, "band_gap_eV": 0.0, "states_at_fermi_level_per_eV_per_atom": 0.33, "unenhanced_sommerfeld_coefficient_mJ_per_K2_per_mol_of_atoms": 0.79, "density_g_per_cm3": 11.58, "volume_Å3_per_atom": 18.66, "magnetic_order": "none", "formation_energy_with_spin_orbit_eV_per_atom": -0.555, "band_gap_with_spin_orbit_eV": 0.0, "states_at_fermi_level_with_spin_orbit_per_eV_per_atom": 0.33, "dimensions_of_bonding": 3, "is_polar": false, "nearest_neighbours_Å": {"Au–Ga": 2.68, "Mg–Au": 2.74, "Y–Au": 3.01}, "neighbours": {"Y": "8 Au (6 at 3.01 and 2 at 3.39 Å) and 6 Ga at 3.41 Å", "Mg": "8 Au at 2.74 Å [cube]", "Au1": "3 Mg at 2.74 Å, 4 Ga (3 at 2.85 and 1 at 2.94 Å), 6 Au (3 at 3.13 and 3 at 3.19 Å) and 1 Y at 3.39 Å", "Au2": "3 Ga at 2.68 Å, 1 Mg at 2.74 Å, 3 Y at 3.01 Å and 3 Au at 3.19 Å", "Ga": "7 Au (3 at 2.68, 3 at 2.85 and 1 at 2.94 Å), 3 Mg at 3.31 Å and 3 Y at 3.41 Å"}, "lowest_mixture_of_other_formulas": [{"formula": "YAu2Ga2", "space_group": "P4/nmm", "share_of_atoms": 0.417, "formation_energy_eV_per_atom": -0.667, "structure_is_from": "OQMD"}, {"formula": "MgAu2Ga", "space_group": "P6_3/mmc", "share_of_atoms": 0.333, "formation_energy_eV_per_atom": -0.438, "structure_is_from": "the Materials Project"}, {"formula": "YAu3", "space_group": "Pmmn", "share_of_atoms": 0.167, "formation_energy_eV_per_atom": -0.759, "structure_is_from": "the Materials Project"}, {"formula": "MgAu", "space_group": "Pm-3m", "share_of_atoms": 0.083, "formation_energy_eV_per_atom": -0.61, "structure_is_from": "the Materials Project"}], "energy_above_that_mixture_meV_per_atom": 55}, "notes_on_the_results": {"notes": ["No lower state came from starting with parallel spins."]}, "run_times": {"relaxation_and_ground_state": ["The learned potential PET-MAD, first guess at the structure, which DFT may not use (8 atoms): 11 s on 4 vCPUs (AMD EPYC).", "r²SCAN single point, 5 runs (8 atoms): from 8 s (64 k-points, spin-polarised) to 16 s (722 k-points) on 4 vCPUs (AMD EPYC), summing to 56 s.", "r²SCAN relaxation, 2 runs (8 atoms): 10 s (338 k-points, 6 steps) and 12 s (722 k-points, 5 steps) on 16 vCPUs (AMD EPYC).", "r²SCAN single point with band energies (8 atoms, 392 k-points, bands at 156 k-points): 9 s on 16 vCPUs (AMD EPYC).", "r²SCAN single point with density of states (8 atoms, 196 k-points, 1,568-point k-mesh for the density of states): 19 s on 4 vCPUs (AMD EPYC).", "r²SCAN+SOC single point with density of states (8 atoms, 196 k-points, 1,568-point k-mesh for the density of states): 22 s on 16 vCPUs (AMD EPYC).", "Together these used 20 vCPU-minutes."]}}